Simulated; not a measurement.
{"formula": "RuAg2Zn5", "space_group": "I4/mmm", "property": "electric field gradients and quadrupole couplings", "method": {"name": "r²SCAN", "program": "dft", "known_error": "In our tests on 74 crystals, 83 quadrupole couplings of various elements lay typically 10% from the measured ones, and within 25% four times in five, though small ones can be far off."}, "notes": ["The gradients are for atoms at rest. Vzz is the tensor's principal value of largest size. A coupling is the size of eQVzz/h, for the isotope's tabulated quadrupole moment Q (Stone, IAEA, INDC(NDS)-0833, 2021). A site's number counts its element's sites in the structure's order."], "caution": "Some of these results are doubtful; see the notes after them.", "structure": {"cell": {"a": 3.907, "c": 15.199}, "sites": [["Ru", "2a", 0, 0, 0], ["Ag", "4e", 0, 0, 0.2407], ["Zn", "2b", 0, 0, 0.5], ["Zn", "8g", 0, 0.5, 0.1172]], "relaxed_in": "r²SCAN", "starting_structure": "a calculated one from the Alexandria database"}, "values": {"sites": {"Ru": {"Vzz_1e21_V_per_m2": -0.52, "asymmetry": 0.0, "isotope": "101Ru", "quadrupole_coupling_size_MHz": 5.82, "highest_NQR_line_MHz": 1.75}, "Ag": {"Vzz_1e21_V_per_m2": 3.19, "asymmetry": 0.0}, "Zn1": {"Vzz_1e21_V_per_m2": 5.87, "asymmetry": 0.0, "Vzz_axis": "along c", "isotope": "67Zn", "quadrupole_coupling_size_MHz": 17.3, "highest_NQR_line_MHz": 5.19}, "Zn2": {"Vzz_1e21_V_per_m2": 4.25, "asymmetry": 0.45, "Vzz_axis": "at right angles to c", "isotope": "67Zn", "quadrupole_coupling_size_MHz": 12.5, "highest_NQR_line_MHz": 3.63}}}, "ground_state": {"method": "r²SCAN", "program": "dft", "energy_above_hull_meV_per_atom": 32, "magnetic_order": "none"}, "notes_on_the_results": {"notes": ["At Ru and Ag, a coarser mesh of k-points may change the gradient by up to a quarter, or by 0.04 × 10²¹ V/m² where it is small."]}, "run_times": {"this_property": ["r²SCAN single point with electric field gradients (8 atoms, 3,456 k-points): 18 s on 16 vCPUs (AMD EPYC).", "r²SCAN single point with electric field gradients (8 atoms, 1,728 k-points): 36 s on 4 vCPUs (AMD EPYC).", "Together these used 7.2 vCPU-minutes."]}}